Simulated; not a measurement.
{"formula": "CuSnAs", "space_group": "P3m1", "property": "band gap", "method": {"name": "HSE06, without phonons or spin–orbit coupling, but for the values that name the coupling", "program": "dft", "known_error": "In our tests HSE06 closed several narrow gaps, of up to 0.3 eV, and an optical one of 0.75 eV. A zero can also be false where the real crystal has a lower symmetry."}, "notes": ["The remaining notes are on the crystal's structure and ground state.", "r²SCAN puts grey tin, the reference for Sn, about 0.1 eV per atom too far below white tin, the metal (against the real difference in Mehl et al., arXiv:2010.07168). So a metal's formation energy can be about 0.1 eV too high for each Sn atom, as our fit to measured intermetallics also finds, with a wide scatter. That changes its energy above the hull only where elemental Sn is a competing phase."], "values": {"band_gap_eV": 0.0, "band_gap_with_spin_orbit_eV": 0.0}, "structure": {"cell": {"a": 4.047, "c": 4.443}, "sites": [["Cu", "1a", 0, 0, 0], ["Sn", "1b", "1/3", "2/3", 0.3425], ["As", "1c", "2/3", "1/3", 0.8859]], "relaxed_in": "r²SCAN", "starting_structure": "a calculated one from the Alexandria database"}, "ground_state": {"method": "r²SCAN", "program": "dft", "energy_above_hull_meV_per_atom": 153, "band_gap_eV": 0.0, "band_gap_with_spin_orbit_eV": 0.0, "magnetic_order": "none"}, "notes_on_the_results": {"notes": ["When HSE06 is made self-consistent with spin–orbit coupling, there is still no gap."]}, "run_times": {"this_property": ["HSE06 single point with band energies (3 atoms, 288 k-points, bands at 2 k-points): 21 s on 16 vCPUs (AMD EPYC).", "r²SCAN+SOC single point with band energies (3 atoms, 486 k-points, with a search for the band edges over many further k-points): 17 s on 4 vCPUs (Intel Xeon).", "HSE06+SOC single point with band energies (3 atoms, 288 k-points, bands at 2 k-points): 2.4 min on 16 vCPUs (AMD EPYC).", "Together these used 45 vCPU-minutes."]}}